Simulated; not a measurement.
{"formula": "AuIn2", "space_group": "P2_1/m", "property": "plasma frequency and Fermi velocity", "method": {"name": "r²SCAN", "program": "The DFT code and BoltzTraP2 26.3.1", "known_error": "In our tests on 28 metals, its plasma frequencies missed the measured ones by 13% in the median and were mostly too high, most of all in the magnets Fe and FeSn, at 1.7 and 2.6 times the measured."}, "caution": "Some of these results are doubtful; see the notes after them.", "structure": {"cell": {"a": 7.524, "b": 4.17, "c": 8.597, "beta": 90.58}, "sites": [["Au", "2e", 0.254, 0.25, 0.3656], ["Au", "2e", 0.7583, 0.25, 0.132], ["In", "2e", 0.3668, 0.25, 0.0629], ["In", "2e", 0.4577, 0.25, 0.6623], ["In", "2e", 0.8646, 0.25, 0.4382], ["In", "2e", 0.9571, 0.25, 0.8383]], "relaxed_in": "r²SCAN", "starting_structure": "a calculated one from the Materials Cloud three-dimensional crystals database, as copied in the data set Massive Atomic Diversity"}, "values": {"plasma_frequency_eV": null, "rms_fermi_velocity_1e5_m_per_s": null, "resistivity_times_mean_free_path_1e-16_ohm_m2": null}, "ground_state": {"method": "r²SCAN", "program": "dft", "energy_above_hull_meV_per_atom": 114, "magnetic_order": "none"}, "notes_on_the_results": {"notes": ["BoltzTraP2 interpolated the bands from 1530 irreducible k-points. The sums over the Fermi surface are at 300 K, without spin–orbit coupling. The plasma frequency is Drude's, unscreened. All electrons are taken to have one mean free path λ, which isn't calculated. Correlations that make electrons heavier are left out. The figures below failed a check, so they are only a guide, and aren't given as values.", "The plasma frequency is 7.51 eV along b, 7.26 along a and 5.68 along c, with a root mean square of 6.86. The root-mean-square velocity is 10.2 × 10⁵ m/s.", "The resistivity times λ is 9.65 × 10⁻¹⁶ Ω m² along b, 10.1 along a and 16.1 along c, with a harmonic mean of 11.3.", "These figures aren't quite converged: between the two densest k-meshes that were used, the lowest, the middle and the highest plasma frequency differ by 0.31, 0.15 and 0.16 eV, and their root mean square by 3%.", "These figures fail our check of the slopes at some points, where the interpolated ones are about 7% too shallow.", "The remaining notes are on the crystal's structure and ground state.", "The crystal lies 114 meV per atom above another structure of this formula, a measured one (COD 9009001) in space group Fm-3m."]}, "run_times": {"this_property": ["r²SCAN single point with band energies, 8 runs (12 atoms, 168 k-points): from 14 s (bands at 80 k-points) to 60 s (bands at 765 k-points) on 16 vCPUs, summing to 5.6 min.", "BoltzTraP2, band interpolation and Boltzmann transport, 4 runs (12 atoms, 8 bands): from 8 s (80 irreducible k-points) to 14 s (1,530 irreducible k-points) on 4 vCPUs (AMD EPYC), summing to 42 s.", "Together these used 92 vCPU-minutes."]}}